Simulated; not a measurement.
{"formula": "Na2CeNpS4", "space_group": "P2/m", "property": "Mössbauer parameters", "of": {"nucleus": "237Np"}, "method": {"name": "r²SCAN", "program": "dft", "known_error": "In our tests its isomer shifts missed 6 measured ones by 6 mm/s on average, of a range of 92."}, "notes": ["The parameters are for atoms at rest. They are calculated with harder PAW data than usual. Velocities are for the γ ray of 59.54 keV. The coupling is eQVzz, for the ground level's tabulated quadrupole moment Q of +3886 mb (Stone, IAEA, INDC(NDS)-0833, 2021).", "The isomer shift is against NpAl₂, from the density at the nucleus by a straight line that is fitted to the measured shifts of 6 sites. So few sites, of which only one is in a metal, make the known error itself unsure. The one of Np(VI) was missed by 16 mm/s when it was left out of the fit. We haven't compared this nucleus's calculated couplings with measured ones.", "Spin–orbit coupling is left out, which can move the gradients at and beside Ce and Np. In our tests it moved some heavy elements' by next to nothing, and Bi's in Bi₂Se₃ by over half.", "The gradients are those of the magnetic state, whose order, uneven filling of the orbitals or slight distortion can give a site a gradient or an asymmetry that the structure's symmetry forbids.", "The remaining notes are on the crystal's structure and ground state.", "r²SCAN leaves the 4f electron of trivalent Ce at the Fermi level, which can make an insulator a metal. A partly filled 4f shell has several states in r²SCAN, and a calculation can end in one that is up to 0.1 eV per atom above the lowest.", "A partly filled 5f shell has several states in r²SCAN, and a calculation can end in one that is up to 0.1 eV per atom above the lowest, with another gap and another ranking of the magnetic orders.", "The ground state's moments on neptunium are the spins alone, without the orbital moments that spin–orbit coupling brings. The real moments on neptunium, and their order, may be quite different, or they may vanish.", "r²SCAN puts the filled 5f levels of neptunium too high and the empty ones too low, so the real gap may be much wider than r²SCAN's.", "r²SCAN can choose the wrong magnetic order, or give one to a crystal that really has none."], "values": {"sites": {"Np": {"isomer_shift_mm_per_s": 22, "quadrupole_coupling_mm_per_s": null}}}, "structure": {"cell": {"a": 7.169, "b": 4.14, "c": 7.025, "beta": 109.93}, "sites": [["Na", "1a", 0, 0, 0], ["Na", "1e", 0.5, 0.5, 0], ["Ce", "1f", 0, 0.5, 0.5], ["Np", "1g", 0.5, 0, 0.5], ["S", "2m", 0.2483, 0, 0.7346], ["S", "2n", 0.2589, 0.5, 0.2677]], "relaxed_in": "r²SCAN", "starting_structure": "a calculated one from the Alexandria database"}, "ground_state": {"method": "r²SCAN", "program": "dft", "energy_above_hull_meV_per_atom": 0, "magnetic_order": "antiferromagnetic"}, "notes_on_the_results": {"notes": ["At Np the calculation gives a quadrupole coupling eQVzz of +27.80 mm/s, from Vzz = +14.2 at 55° to its shortest bond (to S) and η = 0.11, with Vzz in 10²¹ V/m².", "No quadrupole coupling is given as a value, since the f shell may be partly filled, and this calculation can't be relied on for which of its orbitals are filled.", "No hyperfine field is given, since at Np it usually comes mostly from the 5f electrons' orbital moment, which needs spin–orbit coupling."]}, "run_times": {"this_property": ["r²SCAN single point with electric field gradients (16 atoms, 5×5×5 k-mesh, spin-polarised, 800 eV cutoff): 47 min on 16 vCPUs (Intel Xeon)."]}}